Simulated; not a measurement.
{"material": "amorphous SiO₂/largely crystalline HfO₂ with an oxide layer of 50% La and 50% Y", "family": "dipole layers between amorphous silica and largely crystalline hafnia", "design": {"dopant": "Y", "codopant": "La", "share": 50}, "added_cations_1e14_per_cm2": {"La": 3.63, "Y": 3.63}, "method": "Learned potentials made this structure. NEP89 quenched the two films, and PET-MAD relaxed them, and then, with every mass set to 25 u, melted the middle of the stack at 5000 K, held it at 3200 K for 4.5 ps, cooled it to 1400 K in 9 ps and then to 100 K, and relaxed it. r²SCAN at 500 eV (PAW, Γ point, dipole correction) then relaxed it for up to 12 steps, towards 0.12 eV/Å. Atoms tagged 0 stayed where the potentials put them, and those tagged 2 moved as one body. The undoped stacks' and crystalline oxides' values were calculated beforehand in the DFT code, with the same PAW files. A threshold shift is the vacuum step of a blank, which is the same stack with a layer of HfO₂, less this stack's.", "check_against_measurements": "This method missed its check: for six elements, differences between mean shifts were 0.32 V off, where 0.25 was allowed and predicting no change gives 0.44. That supports a large change's direction, and not its size. The other quantities are unchecked. Measured with Y alone, in other stacks: −0.14 V for 0.1 nm of its oxide, and −0.22 V for 0.7 nm (Zheng et al., IEEE Transactions on Electron Devices, 2022).", "limits": "There is no silicon channel, gate metal or fixed charge, and the layer was put at the interface by hand. The potentials have no explicit long-range electrostatics. PET-MAD's energies favour large dipoles more than r²SCAN's do, so it probably exaggerates differences between layers. The slab's free faces can set its gap. The melt's height is fixed by an assumed volume for each oxide, which the added thickness mostly repeats.", "note": "This is one small glass. Its step scatters from glass to glass by 0.6 to 1.2 V, depending on the layer, so only the mean of many is a prediction. A state's shares are as the DFT code divides it among the atoms, and another division would give other shares.", "zero_of_the_shifts": "The blank only adds HfO₂ to HfO₂, which should shift nothing, yet its vacuum step lies 0.26 ± 0.05 V from that of the stack with no layer, for an unknown cause. So the zero of these shifts is unsure by about that much, and those from the blank were mostly more negative than the measured ones.", "threshold_shift_of_all_cells_V": {"mean": -0.47, "standard_error": 0.073, "cells": 127, "mean_from_the_stack_with_no_layer": -0.209}, "r2SCAN": {"vacuum_step_hafnia_less_silica_eV": -0.869, "slab_gap_eV": 4.39, "highest_filled_state_shares": {"O": 0.95, "Si": 0.0, "Hf": 0.05, "La": 0.0, "Y": 0.0}, "lowest_empty_state_shares": {"O": 0.43, "Si": 0.0, "Hf": 0.31, "La": 0.24, "Y": 0.02}, "threshold_shift_V": -0.986, "largest_force_left_eV_per_angstrom": 0.12, "dopants": {"La": {"effective_coordination_number": 5.5, "oxygen_bond_angstrom": 2.445, "share_of_its_oxygens_on_Si": 0.21, "share_of_its_oxygens_on_Hf": 0.79}, "Y": {"effective_coordination_number": 5.1, "oxygen_bond_angstrom": 2.237, "share_of_its_oxygens_on_Si": 0.58, "share_of_its_oxygens_on_Hf": 0.47}}, "Si_O_Si_bridges": 42, "oxygens_on_one_Si": 12, "O_O_bonds": 0}, "structure_from_the_learned_potentials": {"cell_angstrom": [10.5, 10.5, 29.0], "elements": "O O O O O O O O O O Si O O Si O Si O Si Si Si O O Si O Si Si O O O O O O O O O Si Si Si Si O O O O Si Si Si Si O O O O O O Si O Si Si Si O Si Si O O O Si O O O O O O O Hf O O Hf O O O Hf Hf O Hf O Hf Hf Hf Hf O Hf O O Hf O O O Hf Hf Hf O O O O O O O O O O O O Hf Hf O Hf Hf O O O Hf O O Hf O O O O O Hf O O O O O O Hf O O Hf O O O O Hf O La Y La O O La O Y Y O O O O O O O Y O La", "tags": "00000010100110011001011100111000000101111111001101010010101110101011111111121122221111221121212211222221111222121122121111112121212212212211222211111111111111111111", "positions_angstrom": [[5.554, 1.892, 6.09], [6.562, 4.452, 5.582], [10.26, 9.547, 7.528], [0.335, 1.472, 8.646], [4.855, 10.169, 7.455], [3.696, 0.195, 5.114], [10.092, 3.535, 11.445], [0.95, 10.071, 5.201], [10.225, 6.605, 18.011], [6.982, 8.707, 7.556], [5.445, 3.518, 6.384], [3.76, 4.672, 16.118], [4.747, 1.338, 11.061], [2.313, 3.588, 6.018], [0.058, 5.784, 7.793], [3.455, 7.391, 9.439], [1.576, 4.869, 12.709], [0.138, 5.9, 6.179], [1.889, 1.726, 8.25], [6.153, 3.736, 12.95], [4.656, 7.613, 8.36], [2.128, 6.868, 8.705], [3.421, 6.256, 16.23], [8.041, 3.859, 9.602], [2.177, 0.62, 5.574], [10.296, 10.442, 8.856], [5.135, 4.37, 11.822], [2.344, 0.3, 11.708], [7.524, 3.239, 12.14], [8.821, 9.131, 5.497], [3.919, 3.954, 5.926], [5.776, 3.847, 7.974], [0.394, 7.495, 5.829], [2.238, 0.575, 7.182], [6.264, 9.827, 5.314], [5.608, 10.443, 11.163], [7.304, 8.705, 5.942], [3.133, 1.527, 10.995], [0.855, 5.991, 9.17], [1.769, 8.421, 12.433], [8.874, 0.08, 9.611], [6.215, 5.716, 9.846], [3.14, 8.779, 10.204], [1.208, 3.978, 11.445], [7.601, 5.665, 6.024], [6.919, 4.729, 8.778], [8.539, 9.992, 11.102], [4.988, 9.741, 12.445], [7.612, 5.646, 7.647], [3.812, 6.293, 10.571], [9.173, 5.46, 5.578], [9.617, 10.237, 12.255], [2.057, 3.175, 7.566], [10.387, 9.056, 5.985], [0.744, 9.645, 9.966], [5.102, 0.3, 5.97], [5.253, 5.828, 11.146], [5.566, 8.991, 8.32], [1.336, 4.667, 9.965], [1.896, 9.353, 11.093], [8.554, 4.009, 11.152], [7.103, 7.134, 5.487], [5.679, 6.897, 12.28], [1.957, 2.213, 5.152], [9.194, 7.092, 11.228], [1.336, 4.87, 5.668], [5.741, 9.571, 9.808], [8.394, 5.652, 11.445], [2.386, 2.826, 11.601], [10.422, 6.826, 10.222], [2.919, 1.551, 9.419], [7.159, 0.239, 11.595], [3.21, 6.002, 19.561], [10.167, 1.654, 18.11], [8.408, 7.091, 20.315], [1.343, 7.178, 22.354], [9.072, 3.885, 16.779], [7.94, 4.832, 19.215], [8.343, 5.812, 23.829], [10.093, 4.512, 23.458], [4.845, 1.928, 22.357], [4.845, 5.809, 23.826], [9.891, 5.814, 19.805], [3.937, 9.805, 14.877], [10.18, 3.011, 15.22], [6.378, 8.15, 16.503], [6.591, 9.761, 23.456], [6.596, 4.516, 23.456], [1.294, 3.43, 16.422], [8.539, 2.996, 18.543], [6.592, 8.289, 22.064], [6.702, 7.976, 18.471], [1.342, 1.927, 22.358], [1.311, 6.808, 20.08], [1.342, 8.618, 23.879], [8.341, 0.559, 23.833], [3.06, 0.458, 19.807], [10.23, 0.38, 19.694], [10.091, 9.763, 23.457], [3.094, 3.038, 22.072], [10.093, 3.039, 22.07], [8.34, 8.618, 23.876], [4.846, 3.369, 23.883], [9.136, 1.34, 14.938], [5.948, 10.117, 16.709], [4.748, 7.148, 20.31], [4.776, 1.577, 20.15], [4.84, 0.559, 23.828], [10.093, 8.288, 22.066], [3.093, 8.29, 22.066], [6.831, 2.104, 18.052], [8.342, 7.177, 22.351], [1.318, 2.932, 18.35], [2.758, 4.131, 19.121], [4.842, 7.177, 22.352], [3.094, 4.512, 23.459], [1.34, 1.685, 20.214], [1.344, 5.808, 23.827], [10.368, 3.955, 19.342], [6.554, 6.369, 19.652], [9.511, 7.383, 12.784], [2.805, 1.499, 18.068], [0.894, 8.389, 18.047], [4.207, 9.826, 18.634], [8.344, 3.37, 23.883], [8.49, 1.515, 20.129], [10.09, 5.76, 21.871], [4.19, 1.747, 15.931], [8.343, 1.926, 22.358], [1.779, 9.589, 16.736], [1.342, 3.366, 23.886], [3.085, 0.511, 21.872], [5.104, 5.291, 18.721], [3.093, 5.762, 21.872], [10.089, 0.51, 21.873], [3.633, 10.444, 16.725], [4.842, 8.617, 23.88], [6.59, 0.511, 21.872], [9.464, 5.954, 16.27], [1.484, 9.61, 19.604], [1.34, 0.558, 23.831], [6.595, 5.761, 21.869], [6.596, 3.04, 22.069], [3.091, 9.764, 23.457], [2.654, 6.724, 17.643], [6.474, 0.053, 19.272], [7.465, 6.728, 13.636], [4.768, 3.192, 17.9], [7.72, 6.712, 15.938], [2.746, 6.721, 14.819], [0.201, 10.372, 14.2], [8.28, 8.36, 10.804], [0.868, 6.646, 13.694], [3.095, 3.092, 14.632], [5.26, 2.58, 13.647], [10.494, 7.51, 15.549], [4.76, 7.181, 16.157], [6.648, 4.822, 14.002], [6.497, 8.555, 14.452], [9.964, 4.947, 14.558], [1.211, 1.97, 14.281], [4.206, 8.129, 13.615], [9.711, 9.376, 18.499], [6.077, 0.482, 14.439]]}, "structure_after_r2SCAN": {"cell_angstrom": [10.5, 10.5, 29.0], "elements": "O O O O O O O O O O Si O O Si O Si O Si Si Si O O Si O Si Si O O O O O O O O O Si Si Si Si O O O O Si Si Si Si O O O O O O Si O Si Si Si O Si Si O O O Si O O O O O O O Hf O O Hf O O O Hf Hf O Hf O Hf Hf Hf Hf O Hf O O Hf O O O Hf Hf Hf O O O O O O O O O O O O Hf Hf O Hf Hf O O O Hf O O Hf O O O O O Hf O O O O O O Hf O O Hf O O O O Hf O La Y La O O La O Y Y O O O O O O O Y O La", "tags": "00000010100110011001011100111000000101111111001101010010101110101011111111121122221111221121212211222221111222121122121111112121212212212211222211111111111111111111", "positions_angstrom": [[5.554, 1.892, 6.09], [6.562, 4.452, 5.582], [10.26, 9.547, 7.528], [0.335, 1.472, 8.646], [4.855, 10.169, 7.455], [3.696, 0.195, 5.114], [10.124, 3.541, 11.414], [0.95, 10.071, 5.201], [10.272, 6.57, 18.039], [6.982, 8.707, 7.556], [5.445, 3.518, 6.384], [3.881, 4.694, 16.168], [4.748, 1.338, 11.067], [2.313, 3.588, 6.018], [0.058, 5.784, 7.793], [3.458, 7.399, 9.44], [1.567, 5.01, 12.59], [0.138, 5.9, 6.179], [1.889, 1.726, 8.25], [6.2, 3.746, 12.929], [4.656, 7.613, 8.36], [2.131, 6.907, 8.69], [3.491, 6.263, 16.251], [8.059, 3.863, 9.582], [2.177, 0.62, 5.574], [10.296, 10.442, 8.856], [5.142, 4.373, 11.836], [2.322, 0.344, 11.699], [7.56, 3.258, 12.114], [8.821, 9.131, 5.497], [3.919, 3.954, 5.926], [5.776, 3.847, 7.974], [0.394, 7.495, 5.829], [2.238, 0.575, 7.182], [6.264, 9.827, 5.314], [5.613, 10.439, 11.156], [7.304, 8.705, 5.942], [3.14, 1.563, 10.98], [0.864, 6.023, 9.153], [1.721, 8.494, 12.439], [8.873, 0.063, 9.609], [6.228, 5.706, 9.852], [3.155, 8.782, 10.223], [1.227, 4.033, 11.393], [7.601, 5.665, 6.024], [6.919, 4.729, 8.778], [8.551, 9.998, 11.111], [4.99, 9.708, 12.415], [7.612, 5.646, 7.647], [3.819, 6.288, 10.557], [9.173, 5.46, 5.578], [9.651, 10.271, 12.224], [2.057, 3.175, 7.566], [10.387, 9.056, 5.985], [0.769, 9.652, 9.94], [5.102, 0.3, 5.97], [5.256, 5.826, 11.139], [5.566, 8.991, 8.32], [1.343, 4.677, 9.897], [1.904, 9.376, 11.078], [8.59, 4.024, 11.123], [7.103, 7.134, 5.487], [5.708, 6.886, 12.266], [1.957, 2.213, 5.152], [9.246, 7.105, 11.248], [1.336, 4.87, 5.668], [5.758, 9.579, 9.799], [8.443, 5.66, 11.432], [2.402, 2.885, 11.536], [10.457, 6.863, 10.22], [2.933, 1.525, 9.405], [7.162, 0.234, 11.602], [3.228, 5.958, 19.548], [10.242, 1.596, 18.101], [8.459, 6.985, 20.308], [1.386, 7.011, 22.344], [9.164, 3.876, 16.773], [7.974, 4.746, 19.185], [8.386, 5.646, 23.82], [10.136, 4.346, 23.449], [4.889, 1.762, 22.347], [4.889, 5.643, 23.816], [9.975, 5.742, 19.815], [4.003, 9.868, 14.81], [10.359, 3.057, 15.224], [6.46, 8.139, 16.513], [6.634, 9.595, 23.446], [6.639, 4.35, 23.447], [1.412, 3.385, 16.492], [8.617, 2.931, 18.536], [6.635, 8.122, 22.054], [6.751, 7.905, 18.463], [1.385, 1.76, 22.348], [1.368, 6.612, 20.178], [1.385, 8.451, 23.869], [8.384, 0.393, 23.823], [3.081, 0.283, 19.774], [10.272, 0.256, 19.614], [10.134, 9.597, 23.447], [3.137, 2.872, 22.062], [10.136, 2.872, 22.061], [8.383, 8.452, 23.866], [4.89, 3.202, 23.873], [9.419, 1.374, 14.916], [6.044, 10.09, 16.665], [4.792, 7.051, 20.307], [4.808, 1.423, 20.133], [4.883, 0.393, 23.819], [10.136, 8.122, 22.057], [3.136, 8.123, 22.057], [6.903, 2.05, 18.061], [8.386, 7.01, 22.342], [1.397, 2.848, 18.41], [2.818, 4.069, 19.156], [4.885, 7.011, 22.342], [3.137, 4.346, 23.449], [1.387, 1.53, 20.2], [1.387, 5.642, 23.817], [10.42, 3.872, 19.355], [6.601, 6.288, 19.642], [9.556, 7.365, 12.813], [2.877, 1.421, 18.076], [0.78, 8.414, 17.622], [4.242, 9.725, 18.542], [8.387, 3.203, 23.873], [8.544, 1.398, 20.1], [10.134, 5.594, 21.861], [4.299, 1.759, 15.958], [8.386, 1.76, 22.348], [1.791, 9.722, 16.469], [1.386, 3.2, 23.876], [3.129, 0.344, 21.862], [5.148, 5.26, 18.673], [3.136, 5.595, 21.862], [10.132, 0.344, 21.863], [3.681, 10.446, 16.687], [4.886, 8.451, 23.87], [6.633, 0.345, 21.862], [9.51, 5.913, 16.322], [1.494, 9.508, 19.332], [1.383, 0.392, 23.821], [6.638, 5.594, 21.859], [6.639, 2.873, 22.059], [3.135, 9.598, 23.447], [2.666, 6.72, 17.618], [6.54, -0.003, 19.26], [7.509, 6.726, 13.608], [4.834, 3.128, 17.989], [7.838, 6.759, 15.878], [2.833, 6.666, 14.806], [0.53, 10.534, 14.011], [8.3, 8.36, 10.857], [0.933, 6.697, 13.73], [3.289, 3.166, 14.683], [5.334, 2.574, 13.626], [10.663, 7.537, 15.739], [4.788, 7.252, 16.166], [6.676, 4.826, 14.001], [6.493, 8.512, 14.424], [10.102, 5.026, 14.607], [1.404, 2.172, 14.179], [4.325, 8.097, 13.677], [9.663, 9.385, 18.278], [6.109, 0.452, 14.404]]}, "run_times": ["melt and quench of 2 cells with the learned potential PET-MAD, 64 runs (164 atoms): 2,555 to 6,030 s each on 4 vCPUs (AMD EPYC, Intel Xeon).", "r²SCAN relaxation, 128 runs (164 atoms): 91 to 1,056 s each on 16 vCPUs (AMD EPYC, Intel Xeon).", "HSE06 single point, 4 runs (164 atoms): 394 to 1,043 s each on 16 vCPUs (AMD EPYC, Intel Xeon)."]}